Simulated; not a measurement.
{"formula": "In5GaS6", "space_group": "P2_1/m", "property": "electric field gradients and quadrupole couplings", "method": {"name": "r²SCAN", "program": "dft", "known_error": "In our tests on 74 crystals, 83 quadrupole couplings of various elements lay typically 10% from the measured ones, and within 25% four times in five, though small ones can be far off."}, "notes": ["The gradients are for atoms at rest. Vzz is the tensor's principal value of largest size. A coupling is the size of eQVzz/h, for the isotope's tabulated quadrupole moment Q (Stone, IAEA, INDC(NDS)-0833, 2021). A site's number counts its element's sites in the structure's order.", "Spin–orbit coupling is left out, which can move the gradients at and beside In. In our tests it moved some heavy elements' by next to nothing, and Bi's in Bi₂Se₃ by over half.", "The remaining notes are on the crystal's structure and ground state.", "The gap in r²SCAN is typically 20 to 30% too narrow, by our tests."], "caution": "Some of these results are doubtful; see the notes after them.", "values": {"sites": {"In1": {"Vzz_1e21_V_per_m2": -19.5, "asymmetry": 0.09, "isotope": "115In", "quadrupole_coupling_size_MHz": 364, "highest_NQR_line_MHz": 60.7}, "In2": {"Vzz_1e21_V_per_m2": -10.5, "asymmetry": 0.54, "isotope": "115In", "quadrupole_coupling_size_MHz": 195, "highest_NQR_line_MHz": 31.8}, "In3": {"Vzz_1e21_V_per_m2": -17.5, "asymmetry": 0.88, "isotope": "115In", "quadrupole_coupling_size_MHz": 327, "highest_NQR_line_MHz": 50.9}, "In4": {"Vzz_1e21_V_per_m2": -2.37, "asymmetry": 0.82, "isotope": "115In", "quadrupole_coupling_size_MHz": 44.2, "highest_NQR_line_MHz": 6.95}, "In5": {"Vzz_1e21_V_per_m2": -13.1, "asymmetry": 0.41, "isotope": "115In", "quadrupole_coupling_size_MHz": 245, "highest_NQR_line_MHz": 40.3}, "Ga": {"Vzz_1e21_V_per_m2": -0.91, "asymmetry": 0.79, "Vzz_axis": "towards a neighbouring S", "isotope": "69Ga", "quadrupole_coupling_size_MHz": 3.78, "highest_NQR_line_MHz": 2.07}, "S1": {"Vzz_1e21_V_per_m2": -9.32, "asymmetry": 0.11, "isotope": "33S", "quadrupole_coupling_size_MHz": 15.6, "highest_NQR_line_MHz": 7.84}, "S2": {"Vzz_1e21_V_per_m2": -3.49, "asymmetry": 0.39, "isotope": "33S", "quadrupole_coupling_size_MHz": 5.85, "highest_NQR_line_MHz": 3.0}, "S3": {"Vzz_1e21_V_per_m2": -5.61, "asymmetry": 0.2, "isotope": "33S", "quadrupole_coupling_size_MHz": 9.42, "highest_NQR_line_MHz": 4.74}, "S4": {"Vzz_1e21_V_per_m2": 3.87, "asymmetry": 0.63, "isotope": "33S", "quadrupole_coupling_size_MHz": 6.49, "highest_NQR_line_MHz": 3.45}, "S5": {"Vzz_1e21_V_per_m2": -5.21, "asymmetry": 0.5, "isotope": "33S", "quadrupole_coupling_size_MHz": 8.74, "highest_NQR_line_MHz": 4.55}, "S6": {"Vzz_1e21_V_per_m2": -1.82, "asymmetry": 0.88, "isotope": "33S", "quadrupole_coupling_size_MHz": 3.05, "highest_NQR_line_MHz": 1.71}}}, "structure": {"cell": {"a": 8.831, "b": 3.923, "c": 17.421, "beta": 93.78}, "sites": [["In", "2e", 0.0364, 0.25, 0.1251], ["In", "2e", 0.1116, 0.25, 0.6182], ["In", "2e", 0.3124, 0.25, 0.5005], ["In", "2e", 0.657, 0.25, 0.9514], ["In", "2e", 0.7582, 0.25, 0.1863], ["Ga", "2e", 0.3311, 0.25, 0.2907], ["S", "2e", 0.0588, 0.25, 0.3646], ["S", "2e", 0.1649, 0.25, 1.0007], ["S", "2e", 0.3124, 0.25, 0.7326], ["S", "2e", 0.5342, 0.25, 0.087], ["S", "2e", 0.5965, 0.25, 0.5762], ["S", "2e", 0.7945, 0.25, 0.8212]], "relaxed_in": "r²SCAN", "starting_structure": "a guess, made by putting other elements into another crystal's structure, and relaxing or resizing it with learned potentials"}, "ground_state": {"method": "r²SCAN", "program": "dft", "energy_above_hull_meV_per_atom": 79, "magnetic_order": "none"}, "notes_on_the_results": {"notes": ["By Löwdin's projections, Ga's p orbital along the axis of Vzz holds 0.34 electrons, and the two across it 0.32 each on average. These counts move charge from anions to cations, so they compare only between sites with like neighbours, and to about 0.03 electron. In our tests an imbalance of under 0.2 electron followed the gradient poorly.", "Where the asymmetry is near 1, Vzz's sign and axis say little."]}, "run_times": {"this_property": ["r²SCAN single point with electric field gradients (24 atoms, 80 k-points): 16 s on 16 vCPUs (AMD EPYC).", "r²SCAN single point (24 atoms, 80 k-points): 21 s on 16 vCPUs (AMD EPYC).", "Together these used 9.9 vCPU-minutes."]}}